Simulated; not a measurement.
{"material": "amorphous SiO₂/largely crystalline HfO₂ with an oxide layer of 75% Sr and 25% Tc", "family": "dipole layers between amorphous silica and largely crystalline hafnia", "design": {"dopant": "Tc", "codopant": "Sr", "share": 75}, "added_cations_1e14_per_cm2": {"Sr": 5.44, "Tc": 1.81}, "method": "Learned potentials made this structure. NEP89 quenched the two films, and PET-MAD relaxed them, and then, with every mass set to 25 u, melted the middle of the stack at 5000 K, held it at 3200 K for 4.5 ps, cooled it to 1400 K in 9 ps and then to 100 K, and relaxed it. r²SCAN at 500 eV (PAW, Γ point, dipole correction) then relaxed it for up to 12 steps, towards 0.12 eV/Å. Atoms tagged 0 stayed where the potentials put them, and those tagged 2 moved as one body. The undoped stacks' and crystalline oxides' values were calculated beforehand in the DFT code, with the same PAW files. A threshold shift is the vacuum step of a blank, which is the same stack with a layer of HfO₂, less this stack's. In trials with Tc alone, no chain of bonds joined the silica to the hafnia in 8 of 11 cells. The shift of such a cell is that of two separate faces with the oxide between them, and not of a bonded gate stack.", "check_against_measurements": "This method missed its check: for six elements, differences between mean shifts were 0.32 V off, where 0.25 was allowed and predicting no change gives 0.44. That supports a large change's direction, and not its size. The other quantities are unchecked. Measured with Sr alone, in other stacks: the most negative of five caps of unknown dose (Kirsch et al., Applied Physics Letters, 2008), whose shifts were 0.25 to 0.6 V in size (Sivasubramani et al., VLSI Symposium 2007). No measured shift was compared for Tc.", "limits": "There is no silicon channel, gate metal or fixed charge, and the layer was put at the interface by hand. The potentials have no explicit long-range electrostatics. PET-MAD's energies favour large dipoles more than r²SCAN's do, so it probably exaggerates differences between layers. The slab's free faces can set its gap. The melt's height is fixed by an assumed volume for each oxide, which the added thickness mostly repeats.", "note": "This is one small glass. Its step scatters from glass to glass by 0.6 to 1.2 V, depending on the layer, so only the mean of many is a prediction. A state's shares are as the DFT code divides it among the atoms, and another division would give other shares.", "zero_of_the_shifts": "The blank only adds HfO₂ to HfO₂, which should shift nothing, yet its vacuum step lies 0.26 ± 0.05 V from that of the stack with no layer, for an unknown cause. So the zero of these shifts is unsure by about that much, and those from the blank were mostly more negative than the measured ones.", "threshold_shift_of_all_cells_V": {"mean": -0.883, "standard_error": 0.09, "cells": 110, "mean_from_the_stack_with_no_layer": -0.602}, "r2SCAN": {"vacuum_step_hafnia_less_silica_eV": -0.16, "slab_gap_eV": 0.989, "highest_filled_state_shares": {"O": 0.95, "Si": 0.0, "Hf": 0.05, "Sr": 0.0, "Tc": 0.0}, "lowest_empty_state_shares": {"O": 0.5, "Si": 0.0, "Hf": 0.01, "Sr": 0.01, "Tc": 0.48}, "threshold_shift_V": -1.433, "largest_force_left_eV_per_angstrom": 0.224, "dopants": {"Sr": {"effective_coordination_number": 5.01, "oxygen_bond_angstrom": 2.527, "share_of_its_oxygens_on_Si": 0.34, "share_of_its_oxygens_on_Hf": 0.62}, "Tc": {"effective_coordination_number": 3.99, "oxygen_bond_angstrom": 1.73, "share_of_its_oxygens_on_Si": 0.12, "share_of_its_oxygens_on_Hf": 0.25}}, "Si_O_Si_bridges": 43, "oxygens_on_one_Si": 10, "O_O_bonds": 0}, "structure_from_the_learned_potentials": {"cell_angstrom": [10.5, 10.5, 30.0], "elements": "O O O Si O Si O Si O O O Si Si O Si O Si O O Si O O O Si Si O O O Si Si O Si O Si O Si O Si O Si O O Si O Si O O O O Si O O O O O O O O O O Si O Si O Si O O O O O Si O O O O O Hf O Hf Hf Hf Hf O O O O Hf O O Hf O O Hf O O Hf O O Hf O O O Hf O O O O Hf O Hf Hf O O O Hf O Hf O Hf O Hf O O Hf O O O O O O O O O O Hf Hf O Hf O Hf O O Hf O O Sr O Sr O Sr O Tc O O O O O O O Tc O Sr Sr O Sr", "tags": "000101100101110000010110110111000110101010011011010010101100001101010001111121112211212122222212221121112121221222111212111222212112112122122112111111111111111111111", "positions_angstrom": [[5.747, 2.725, 7.709], [1.735, 3.892, 5.74], [0.318, 4.396, 7.887], [6.254, 3.074, 9.201], [6.294, 5.914, 7.569], [4.605, 3.698, 11.638], [1.472, 3.871, 10.118], [0.259, 4.372, 6.259], [9.318, 0.576, 5.478], [8.013, 9.223, 13.895], [5.131, 6.697, 5.473], [9.792, 8.81, 11.448], [0.508, 4.994, 9.394], [0.665, 2.146, 12.0], [8.843, 1.992, 6.139], [10.344, 5.91, 5.856], [7.461, 5.685, 8.671], [9.013, 8.357, 6.118], [1.593, 8.544, 7.842], [6.853, 8.067, 10.667], [6.5, 4.325, 5.518], [5.744, 8.906, 9.775], [10.099, 10.299, 12.138], [5.953, 2.95, 6.12], [1.583, 7.97, 9.354], [6.287, 8.145, 12.2], [3.918, 0.04, 8.705], [9.714, 5.257, 10.26], [8.839, 6.39, 17.19], [4.316, 8.947, 9.033], [9.634, 3.344, 5.649], [9.035, 6.769, 6.32], [1.346, 0.962, 8.511], [1.659, 3.486, 11.679], [5.817, 2.773, 12.31], [6.416, 5.857, 5.939], [0.516, 8.724, 10.33], [2.049, 9.017, 6.36], [6.768, 1.792, 10.075], [10.226, 0.905, 8.542], [7.046, 6.582, 10.005], [4.352, 7.884, 7.812], [3.193, 3.701, 6.468], [1.436, 6.385, 9.33], [6.565, 9.418, 13.278], [0.735, 9.336, 5.502], [3.047, 8.488, 10.013], [5.42, 9.664, 14.389], [9.304, 1.963, 7.708], [6.862, 1.686, 11.707], [8.743, 6.346, 7.893], [9.842, 10.011, 7.815], [2.732, 9.986, 13.741], [4.4, 3.028, 5.555], [8.353, 8.752, 10.689], [3.531, 5.275, 6.949], [5.027, 3.728, 10.04], [4.351, 5.099, 12.276], [7.236, 1.981, 5.804], [2.794, 10.474, 6.467], [9.833, 9.723, 6.215], [7.792, 6.409, 5.365], [9.81, 1.319, 11.619], [8.442, 2.024, 12.132], [3.943, 6.858, 6.575], [9.741, 1.116, 10.035], [7.516, 4.09, 8.988], [10.022, 7.763, 12.639], [2.828, 7.73, 5.762], [3.059, 2.506, 7.59], [2.815, 0.906, 7.82], [3.169, 2.774, 11.764], [0.597, 9.405, 19.418], [6.498, 0.221, 12.238], [0.527, 5.274, 19.959], [2.315, 7.8, 20.805], [0.506, 5.544, 24.205], [3.848, 2.543, 18.86], [3.576, 3.662, 16.32], [0.568, 0.692, 20.439], [2.257, 8.208, 23.1], [7.505, 5.544, 24.205], [7.422, 5.488, 17.027], [2.291, 2.604, 21.037], [7.506, 6.797, 22.621], [5.432, 6.629, 15.279], [9.255, 8.208, 23.103], [5.729, 2.951, 20.938], [7.504, 4.073, 22.817], [5.752, 2.957, 23.107], [0.504, 9.323, 22.817], [9.254, 4.396, 24.632], [7.507, 0.292, 24.211], [7.503, 1.546, 22.629], [8.965, 3.056, 21.007], [0.505, 0.291, 24.211], [5.76, 9.645, 24.632], [2.255, 4.394, 24.634], [1.764, 3.801, 19.496], [1.932, 4.036, 17.444], [7.508, 9.325, 22.814], [5.93, 0.474, 20.123], [7.598, 1.68, 20.568], [7.793, 0.119, 17.617], [5.75, 1.589, 24.583], [5.696, 8.175, 21.088], [2.254, 6.837, 24.572], [0.441, 7.302, 20.087], [5.755, 6.84, 24.575], [4.004, 5.544, 24.203], [1.334, 6.058, 16.564], [4.002, 4.071, 22.815], [9.253, 9.643, 24.635], [9.257, 1.587, 24.583], [4.161, 1.358, 20.483], [0.643, 2.023, 19.024], [9.751, 8.575, 14.751], [2.253, 1.584, 24.586], [2.554, 9.056, 18.637], [5.753, 4.399, 24.629], [5.174, 4.131, 19.266], [2.877, 5.265, 15.432], [3.454, 5.046, 19.789], [2.253, 2.954, 23.11], [0.505, 6.796, 22.62], [4.005, 6.797, 22.619], [2.258, 9.642, 24.63], [8.734, 7.628, 16.177], [9.258, 6.838, 24.577], [8.075, 2.341, 16.024], [10.009, 5.352, 16.753], [0.505, 1.544, 22.628], [5.984, 5.763, 19.97], [10.36, 10.176, 15.476], [9.253, 2.956, 23.108], [4.31, 6.958, 20.446], [4.002, 1.545, 22.628], [5.758, 8.208, 23.1], [4.216, 8.06, 18.809], [4.007, 0.292, 24.21], [4.01, 9.324, 22.816], [2.698, 0.083, 20.053], [3.778, 0.044, 15.213], [0.505, 4.071, 22.818], [0.882, 7.222, 15.045], [7.509, 8.854, 19.694], [7.025, 2.646, 18.618], [2.414, 0.205, 11.63], [2.823, 9.968, 16.88], [9.437, 5.363, 12.537], [3.059, 1.94, 15.462], [7.079, 1.587, 17.16], [9.039, 0.359, 20.38], [9.315, 7.881, 21.04], [5.394, 3.91, 14.952], [8.976, 6.867, 18.718], [5.159, 4.47, 17.283], [5.525, 1.297, 16.475], [1.506, 7.303, 18.112], [6.346, 5.249, 15.535], [7.597, 5.281, 14.37], [2.819, 6.488, 13.378], [0.837, 1.342, 16.656], [1.271, 4.656, 12.674], [8.312, 5.43, 20.694]]}, "structure_after_r2SCAN": {"cell_angstrom": [10.5, 10.5, 30.0], "elements": "O O O Si O Si O Si O O O Si Si O Si O Si O O Si O O O Si Si O O O Si Si O Si O Si O Si O Si O Si O O Si O Si O O O O Si O O O O O O O O O O Si O Si O Si O O O O O Si O O O O O Hf O Hf Hf Hf Hf O O O O Hf O O Hf O O Hf O O Hf O O Hf O O O Hf O O O O Hf O Hf Hf O O O Hf O Hf O Hf O Hf O O Hf O O O O O O O O O O Hf Hf O Hf O Hf O O Hf O O Sr O Sr O Sr O Tc O O O O O O O Tc O Sr Sr O Sr", "tags": "000101100101110000010110110111000110101010011011010010101100001101010001111121112211212122222212221121112121221222111212111222212112112122122112111111111111111111111", "positions_angstrom": [[5.747, 2.725, 7.709], [1.735, 3.892, 5.74], [0.318, 4.396, 7.887], [6.284, 3.041, 9.191], [6.294, 5.914, 7.569], [4.608, 3.588, 11.584], [1.499, 3.794, 10.072], [0.259, 4.372, 6.259], [9.318, 0.576, 5.478], [8.047, 9.19, 13.89], [5.131, 6.697, 5.473], [9.779, 8.764, 11.375], [0.522, 4.947, 9.414], [0.695, 2.042, 11.961], [8.843, 1.992, 6.139], [10.344, 5.91, 5.856], [7.461, 5.685, 8.671], [9.013, 8.357, 6.118], [1.593, 8.544, 7.842], [6.888, 8.061, 10.602], [6.5, 4.325, 5.518], [5.76, 8.911, 9.748], [10.1, 10.23, 12.11], [5.953, 2.95, 6.12], [1.603, 7.928, 9.337], [6.387, 8.058, 12.141], [3.918, 0.04, 8.705], [9.759, 5.191, 10.327], [8.664, 5.65, 16.675], [4.327, 8.947, 9.024], [9.634, 3.344, 5.649], [9.035, 6.769, 6.32], [1.346, 0.962, 8.511], [1.699, 3.377, 11.624], [5.829, 2.66, 12.218], [6.416, 5.857, 5.939], [0.547, 8.702, 10.308], [2.049, 9.017, 6.36], [6.834, 1.742, 10.016], [10.226, 0.905, 8.542], [7.049, 6.572, 9.98], [4.352, 7.884, 7.812], [3.193, 3.701, 6.468], [1.446, 6.348, 9.319], [6.622, 9.325, 13.203], [0.735, 9.336, 5.502], [3.061, 8.455, 9.985], [5.414, 9.482, 14.241], [9.304, 1.963, 7.708], [6.902, 1.605, 11.648], [8.743, 6.346, 7.893], [9.842, 10.011, 7.815], [2.723, 9.178, 13.403], [4.4, 3.028, 5.555], [8.371, 8.773, 10.563], [3.531, 5.275, 6.949], [5.028, 3.648, 9.994], [4.357, 4.995, 12.196], [7.236, 1.981, 5.804], [2.794, 10.474, 6.467], [9.833, 9.723, 6.215], [7.792, 6.409, 5.365], [9.822, 1.253, 11.601], [8.464, 1.959, 12.122], [3.943, 6.858, 6.575], [9.726, 1.065, 10.024], [7.516, 4.09, 8.988], [9.92, 7.661, 12.51], [2.828, 7.73, 5.762], [3.059, 2.506, 7.59], [2.815, 0.906, 7.82], [3.192, 2.646, 11.692], [0.429, 8.624, 19.002], [6.572, 0.128, 12.163], [0.342, 4.509, 19.494], [2.177, 7.054, 20.341], [0.362, 4.746, 23.708], [3.66, 1.866, 18.308], [3.388, 2.954, 16.001], [0.373, -0.08, 19.944], [2.113, 7.411, 22.603], [7.361, 4.747, 23.708], [7.236, 4.788, 16.647], [2.177, 1.859, 20.544], [7.363, 5.999, 22.124], [5.263, 6.056, 15.016], [9.111, 7.41, 22.606], [5.576, 2.194, 20.432], [7.36, 3.275, 22.32], [5.608, 2.159, 22.61], [0.361, 8.526, 22.32], [9.11, 3.599, 24.135], [7.363, -0.505, 23.714], [7.359, 0.748, 22.132], [8.819, 2.249, 20.492], [0.362, -0.506, 23.714], [5.616, 8.848, 24.136], [2.111, 3.597, 24.138], [1.583, 3.064, 19.05], [1.637, 3.311, 16.995], [7.364, 8.528, 22.317], [5.736, -0.244, 19.575], [7.434, 0.887, 20.095], [7.275, -0.7, 17.003], [5.606, 0.791, 24.086], [5.545, 7.43, 20.589], [2.11, 6.039, 24.076], [0.283, 6.55, 19.649], [5.611, 6.042, 24.078], [3.86, 4.747, 23.706], [1.138, 5.348, 16.162], [3.858, 3.274, 22.318], [9.109, 8.846, 24.138], [9.113, 0.789, 24.086], [3.974, 0.63, 19.969], [0.472, 1.295, 18.555], [9.69, 8.174, 14.628], [2.109, 0.787, 24.089], [2.392, 8.305, 18.204], [5.609, 3.601, 24.132], [5.012, 3.426, 18.858], [2.777, 4.685, 15.225], [3.288, 4.316, 19.33], [2.109, 2.156, 22.613], [0.361, 5.998, 22.123], [3.862, 5.999, 22.123], [2.114, 8.845, 24.133], [8.538, 6.913, 15.675], [9.114, 6.04, 24.08], [7.909, 1.536, 15.524], [9.779, 4.586, 16.113], [0.361, 0.747, 22.131], [5.856, 5.035, 19.494], [10.441, 9.571, 15.591], [9.109, 2.159, 22.612], [4.148, 6.224, 19.975], [3.858, 0.748, 22.131], [5.614, 7.411, 22.604], [4.04, 7.281, 18.326], [3.864, -0.506, 23.714], [3.866, 8.527, 22.32], [2.519, -0.642, 19.581], [3.571, -0.488, 14.916], [0.361, 3.274, 22.321], [0.682, 6.648, 14.73], [7.326, 8.056, 19.169], [6.966, 1.874, 18.104], [2.345, 0.019, 11.584], [2.894, 9.193, 16.519], [9.518, 5.23, 12.687], [2.696, 1.337, 15.019], [6.816, 0.88, 16.648], [8.848, -0.428, 19.806], [9.127, 7.099, 20.543], [5.042, 3.337, 14.548], [8.908, 6.105, 18.194], [5.04, 3.793, 16.875], [5.188, 0.961, 16.086], [1.339, 6.558, 17.693], [6.071, 4.595, 15.197], [7.327, 4.589, 14.037], [2.893, 6.392, 13.368], [0.266, 1.249, 16.148], [1.319, 4.522, 12.638], [8.182, 4.649, 20.203]]}, "run_times": ["melt and quench of 2 cells with the learned potential PET-MAD, 64 runs (165 atoms): 2,570 to 5,866 s each on 4 vCPUs (AMD EPYC, Intel Xeon).", "r²SCAN relaxation, 127 runs (165 atoms): 171 to 1,228 s each on 16 vCPUs (AMD EPYC, Intel Xeon).", "HSE06 single point, 4 runs (165 atoms): 699 to 2,235 s each on 16 vCPUs (AMD EPYC, Intel Xeon)."]}